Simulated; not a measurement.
{"formula": "RbLiOsO4", "space_group": "I-4", "property": "relaxed structure and formation energy", "method": {"name": "r²SCAN", "program": "dft", "known_error": "On oxides and halides in our tests, it missed measured formation enthalpies by 0.07 eV per atom and volumes by 1% on average. Its competing phases and elements may have used any of our builds. Put on one zero, their energies agreed within 0.13 meV per atom in nine of ten, but about one magnetic run in fifty ended in another state."}, "notes": ["A learned potential took the relaxation's first steps, and DFT finished it. No distortion of lower symmetry was looked for, except any that an order of spins or orbitals brings, so the crystal may be unstable against one.", "The values with spin–orbit coupling rest on a further run, with no atom moved. All the others leave it out.", "The hull is built from a list of measured and predicted phases of these elements, in the same method. Most of those were relaxed by a learned potential and then loosely by DFT, which in a few left the potential's cell as it was.", "In our tests the cohesive energies of 22 transition metals missed by 0.4 eV per atom on average, and a compound carries its elements' errors in proportion.", "The formation energy is relative to bcc Rb, bcc Li, hcp Os and O₂ molecules.", "Our list of phases has no other structure of this formula, so none was compared.", "The gap in r²SCAN is typically 20 to 30% too narrow, by our tests."], "structure": {"cell": {"a": 5.999, "c": 7.41}, "sites": [["Rb", "2a", 0, 0, 0], ["Li", "2b", 0, 0, 0.5], ["Os", "2c", 0, 0.5, 0.25], ["O", "8g", 0.1021, 0.2414, 0.3321]], "relaxed_in": "r²SCAN", "before_relaxation": {"source": "a calculated one from the Alexandria database", "space_group": "I-4", "cell": {"a": 6.14, "c": 7.566}, "sites": [["Rb", "2a", 0, 0, 0], ["Li", "2b", 0, 0, 0.5], ["Os", "2c", 0, 0.5, 0.25], ["O", "8g", 0.0924, 0.2404, 0.3305]]}}, "values": {"formation_energy_eV_per_atom": -1.494, "energy_above_hull_meV_per_atom": 114, "cohesive_energy_eV_per_atom": 4.61, "band_gap_eV": 1.31, "gap_is_direct": false, "least_direct_gap_eV": 1.43, "density_g_per_cm3": 4.32, "volume_Å3_per_atom": 19.05, "magnetic_order": "none", "formation_energy_with_spin_orbit_eV_per_atom": -1.499, "band_gap_with_spin_orbit_eV": 1.26, "least_direct_gap_with_spin_orbit_eV": 1.31, "dimensions_of_bonding": 3, "is_polar": false, "nearest_neighbours_Å": {"Os–O": 1.78, "Li–O": 2.01, "Rb–O": 2.92}, "neighbours": {"Rb": "8 O (4 at 2.92 and 4 at 3.11 Å)", "Li": "4 O at 2.01 Å [LiO₄ tetrahedron, angles 103 to 113°]", "Os": "4 O at 1.78 Å [OsO₄, with angles of 97 and 140°]", "O": "1 Os at 1.78 Å, 1 Li at 2.01 Å and 2 Rb at 2.92 and 3.11 Å"}, "shortest_distances_of_other_pairs_Å": {"Rb–Os": 3.53, "Li–Os": 3.53, "Rb–Li": 3.7}, "lowest_mixture_of_other_formulas": [{"formula": "Li3OsO4", "space_group": "P-1", "share_of_atoms": 0.381, "formation_energy_eV_per_atom": -1.806, "structure_is_from": "our own calculations"}, {"formula": "Rb2OsO4", "space_group": "Cmc2_1", "share_of_atoms": 0.333, "formation_energy_eV_per_atom": -1.563, "structure_is_from": "our own calculations"}, {"formula": "RbOsO4", "space_group": "I4_1/a", "share_of_atoms": 0.286, "formation_energy_eV_per_atom": -1.397, "structure_is_by_analogy": true}], "energy_above_that_mixture_meV_per_atom": 114}, "notes_on_the_results": {"notes": ["Through its 4 O, Li shares corners with 4 Os. Through its 4 O, Os shares corners with 4 Li. That count leaves out Rb.", "No moments survive from a start with parallel spins.", "The band gap is indirect, from the zone-boundary point k = (0.5, 0.5, 0) to Γ. The least direct gap lies at a point near k = (0.25, 0.25, 0). Here k is in the reciprocal axes of the conventional cell."]}, "run_times": {"relaxation_and_ground_state": ["The learned potential PET-MAD, first guess at the structure, which DFT may not use (7 atoms): 11 s on 4 vCPUs (AMD EPYC).", "r²SCAN single point, 3 runs (7 atoms): from 7 s (4×4×4 k-mesh) to 12 s (7×7×7 k-mesh) on 4 vCPUs (Intel Xeon), summing to 27 s.", "r²SCAN relaxation (7 atoms, 4×4×4 k-mesh, 7 steps): 14 s on 4 vCPUs (Intel Xeon).", "r²SCAN single point with band energies, 2 runs (7 atoms, 4×4×4 k-mesh): 12 s (bands at 35 k-points) and 14 s (bands at 74 k-points) on 4 vCPUs (Intel Xeon).", "r²SCAN+SOC single point with band energies (7 atoms, 4×4×4 k-mesh, bands at 11 k-points): 16 s on 4 vCPUs (Intel Xeon).", "Together these used 6.3 vCPU-minutes."]}}